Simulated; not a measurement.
{"formula": "Ba8ZrTi7O24", "space_group": "I4mm", "property": "Seebeck coefficient against doping and temperature", "of": {"carriers": "electrons"}, "method": {"name": "Boltzmann equation at a constant relaxation time, on HSE06's bands with spin–orbit coupling, as our own script fitted them to its levels and r²SCAN's", "program": "The DFT code and BoltzTraP2 26.3.1", "known_error": "In our only tests with gaps over 1 eV in r²SCAN, on three oxides and TiCoSb, whose gaps reach 2.2 eV, it fell short of all 14 measured coefficients, typically by a third. Our checks add no k-points between the lines that a note describes, so a value can occasionally be off by several times what they show, above all where many bands cross near an edge, as in a supercell."}, "notes": ["But for a few atoms, the crystal's cell is nearly 8 copies of a smaller one. The smaller cell's bands and phonon branches are folded into this one's zone, so a gap may be direct, or a state or mode lie at Γ, only by that folding.", "Each mass is that of one parabolic band with as many electrons and the same conductivity or Seebeck coefficient.", "While one sign of carrier conducts, the coefficient depends on how the relaxation time changes with energy, and not on its length. The second set of values has scattering in proportion to the density of states, which in doped crystals missed measurements by more, nearly always falling short, and sometimes had the wrong sign.", "The highest power factor is sought among the dopings of 10¹⁷ to 10²¹ per cm³ that give the coefficient the carriers' own sign, and leave the Fermi level within 0.5 eV of the gap.", "Doping only moves the Fermi level in the static crystal's bands, which is crude at 10²¹ per cm³. Phonon drag and polarons are left out, and whether the crystal can be so doped or so heated isn't calculated.", "The remaining notes are on the crystal's structure and ground state.", "The gap in r²SCAN is typically 20 to 30% too narrow, by our tests."], "caution": "Some of these results are doubtful; see the notes after them.", "values": {"net_doping_per_cm3": [1e+18, 1e+19, 1e+20, 1e+21], "seebeck_coefficient_microvolt_per_K": {"300 K": [-522, -324, -131, -25], "600 K": [-585, -386, -190, -51], "900 K": [-626, -428, -231, -83]}, "seebeck_coefficient_with_scattering_by_density_of_states_microvolt_per_K": {"300 K": [-512, -315, -126, 22], "600 K": [-574, -376, -178, 16], "900 K": [-603, -404, -205, -4]}, "seebeck_coefficient_by_axis_microvolt_per_K": {"a": {"300 K": [-522, -324, -131, -24], "600 K": [-585, -386, -190, -47], "900 K": [-624, -426, -230, -75]}, "c": {"300 K": [null, null, null, null], "600 K": [null, null, null, -358], "900 K": [null, null, null, null]}}, "conductivity_over_relaxation_time_1e18_per_ohm_m_s": {"300 K": [0.04, 0.4, 3.9, 31], "600 K": [0.038, 0.38, 3.8, 30], "900 K": [0.036, 0.36, 3.6, 28]}, "conductivity_over_relaxation_time_by_axis_1e18_per_ohm_m_s": {"a": {"300 K": [0.06, 0.6, 5.9, 46], "600 K": [0.058, 0.57, 5.7, 44], "900 K": [0.054, 0.54, 5.3, 40]}, "c": {"300 K": [null, null, null, null], "600 K": [null, null, null, 1.4], "900 K": [null, null, null, null]}}, "fermi_level_above_the_conduction_band_bottom_eV": {"300 K": [-0.1, -0.04, 0.04, 0.36], "600 K": [-0.24, -0.12, 0.02, 0.34], "900 K": [-0.4, -0.22, -0.02, 0.3]}, "conductivity_mass_in_electron_masses": {"300 K": [0.7, 0.71, 0.72, 0.91], "600 K": [0.73, 0.74, 0.75, 0.95], "900 K": [0.78, 0.78, 0.79, 1.0]}, "seebeck_mass_in_electron_masses": {"300 K": [1.2, 1.2, 1.1, 0.83], "600 K": [1.0, 1.0, 0.95, 0.87], "900 K": [0.93, 0.93, 0.9, 0.97]}, "highest_power_factor_over_relaxation_time_1e10_W_per_m_K2_s": {"300 K": 7.0, "600 K": 14, "900 K": 21}, "doping_at_that_power_factor_per_cm3": {"300 K": 6e+19, "600 K": 1e+20, "900 K": 2e+20}, "seebeck_coefficient_at_that_power_factor_microvolt_per_K": {"300 K": -168, "600 K": -168, "900 K": -160}, "gap_of_these_bands_eV": 3.34}, "structure": {"cell": {"a": 8.01, "c": 16.438}, "sites": [["Ba", "8c", 0.2455, 0.2455, 0], ["Ba", "8c", 0.2481, 0.2481, 0.2528], ["Zr", "2a", 0, 0, 0.6266], ["Ti", "2a", 0, 0, 0.1312], ["Ti", "2a", 0, 0, 0.3795], ["Ti", "2a", 0, 0, 0.8773], ["Ti", "4b", 0, 0.5, 0.1321], ["Ti", "4b", 0, 0.5, 0.381], ["O", "2a", 0, 0, 0.2433], ["O", "2a", 0, 0, 0.4918], ["O", "2a", 0, 0, 0.7503], ["O", "2a", 0, 0, 0.9914], ["O", "4b", 0, 0.5, 0.2431], ["O", "4b", 0, 0.5, 0.4911], ["O", "8d", 0.2487, 0, 0.1222], ["O", "8d", 0.2489, 0, 0.3712], ["O", "8d", 0.2512, 0, 0.8719], ["O", "8d", 0.2592, 0, 0.6199]], "relaxed_in": "r²SCAN", "starting_structure": "an ordered model of a disordered alloy, made by putting other elements into a structure from the Materials Project or the Crystallography Open Database and relaxing it with the learned potential PET-OMat"}, "ground_state": {"method": "r²SCAN", "program": "dft", "energy_above_hull_meV_per_atom": 5, "magnetic_order": "none"}, "notes_on_the_results": {"notes": ["The bands are r²SCAN's, corrected by a fit to HSE06's own levels at 33 k-points. Near the edges the fit misses a point that is left out of it by about 2 meV, on average.", "The bands have a gap of 3.34 eV, against a gap of 2.25 eV in r²SCAN with spin–orbit coupling.", "Within 0.3 eV of their bottom, the conduction bands have minima at Γ (one valley).", "The sums count the calculated bands' states within 1.2 eV of the band edges, with BoltzTraP2's limit on the Fermi function's argument (fd._FD_XMAX) set to 60. For the second set, our script finds the mean squared velocity at each energy in bins of 0.005 meV, on up to eight randomly shifted k-meshes.", "BoltzTraP2 interpolated the bands from 136 k-points that symmetry leaves distinct, and misses further points near the edges by about 1 meV. The crystal's lattice planes lie up to 8.2 Å apart, so each k-point near a band edge was put on a line of 12 across the zone, at right angles to those planes. As a check, the sums were repeated with lines of half as many, and with a Fourier series that is smoother from one line to the next, each time with other random shifts. That changes the given tables of Seebeck coefficients and conductivities by 5% or less, with a coefficient's size taken as at least 86 μV/K and at most 500. Any that it changes by over 5%, or doesn't give, is null, as is an axis's coefficient wherever its conductivity is. So is any mass or power factor that rests on one, or itself changes by over 10%, or whose best doping isn't settled. The values along an axis are null wherever it conducts under 2% as well as the best, since the fit's errors of a few meV can exceed the bands' own dispersion along it.", "The values without an axis are for grains of all orientations side by side. It can conduct under 5% as well along c as it does at best, so the coefficient there is of little use."]}, "run_times": {"this_property": ["r²SCAN+SOC single point with band energies, 8 runs (40 atoms, 16 k-points): from 33 s (bands at 3 k-points) to 4.0 min (bands at 25 k-points) on 16 vCPUs, summing to 14 min.", "Gaussian-process model of a hybrid's correction to the bands, 3 runs: 1 s each on 4 vCPUs (AMD EPYC), summing to 3 s.", "HSE06+SOC single point with band energies, 5 runs (40 atoms, 9 k-points, bands at 6 k-points, light settings): 5.4 to 7.2 min each on 32 vCPUs (AMD EPYC), summing to 31 min.", "BoltzTraP2, band interpolation and Boltzmann transport, 3 runs (40 atoms): from 72 s (58 bands, 100 irreducible k-points) to 75 s (60 bands, 136 irreducible k-points) on 4 vCPUs (AMD EPYC), summing to 3.7 min.", "BoltzTraP2, band interpolation and search for valleys (40 atoms, 60 bands, 92 irreducible k-points): 3 s on 4 vCPUs (AMD EPYC).", "Together these used 20 vCPU-hours."]}}